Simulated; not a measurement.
{"formula": "CsK3H4", "space_group": "I4/mmm", "property": "band gap", "method": {"name": "HSE06, without phonons or spin–orbit coupling, but for the values that name the coupling", "program": "dft", "known_error": "In our tests on 150 semiconductors to which it gave 1 to 4 eV, HSE06 missed the measured gap by 0.3 eV on average, and was up to about 1 eV too narrow in ionic ones."}, "notes": ["Coordinates of k are in the reciprocal axes of the conventional cell."], "structure": {"cell": {"a": 5.863, "c": 11.574}, "sites": [["Cs", "2a", 0, 0, 0], ["K", "2b", 0, 0, 0.5], ["K", "4d", 0, 0.5, 0.25], ["H", "4c", 0, 0.5, 0], ["H", "4e", 0, 0, 0.267]], "relaxed_in": "r²SCAN+rVV10", "starting_structure": "a calculated one from the Alexandria database"}, "values": {"band_gap_eV": 3.52, "gap_type": "direct", "valence_top_at": "zone-boundary point k = (0.5, 0.5, 0)", "conduction_bottom_at": "zone-boundary point k = (0.5, 0.5, 0)", "least_direct_gap_eV": 3.52, "band_gap_with_spin_orbit_eV": 3.5}, "ground_state": {"method": "r²SCAN+rVV10", "program": "dft", "energy_above_hull_meV_per_atom": 31, "band_gap_eV": 2.85, "magnetic_order": "none"}, "notes_on_the_results": {"notes": ["The gap with spin–orbit coupling is HSE06's, less the 0.02 eV that the coupling takes from the gap in r²SCAN on this structure."]}, "run_times": {"this_property": ["HSE06 single point with band energies (8 atoms, 75 k-points, bands at 3 k-points): 9 s on 16 vCPUs (Intel Xeon).", "r²SCAN single point, 2 runs (8 atoms): 7 s (75 k-points) and 11 s (200 k-points) on 4 vCPUs (Intel Xeon).", "r²SCAN single point with band energies, 3 runs (8 atoms, 75 k-points): from 6 s (bands at 10 k-points) to 8 s (bands at 13 k-points) on 4 vCPUs, summing to 22 s.", "r²SCAN+SOC single point with band energies (8 atoms, 75 k-points, with a search for the band edges over many further k-points): 7 s on 16 vCPUs (Intel Xeon).", "Together these used 6.9 vCPU-minutes.", "Of these, the runs added for a study of the band edges with spin–orbit coupling (methods run: r²SCAN, r²SCAN+SOC) used 4.5 vCPU-minutes.", "A calculation may also rest on runs that weren't added for it."]}}